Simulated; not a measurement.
{"formula": "CaZnAsI", "space_group": "R-3m", "property": "one free layer's structure and bands, and the energy to peel it off the crystal", "method": {"name": "r²SCAN+rVV10, with HSE06 for the gap that is marked so", "program": "dft", "known_error": "In our tests its exfoliation energies lay within the wide scatter of measurements for three crystals and 35% under the one measurement for a fourth, the gaps of 11 monolayers were on average a fifth narrower than tunnelling spectra give on a substrate (which itself narrows them), and the ionisation energies of three dichalcogenides were within 0.15 eV of the usual values on a substrate, so that with the narrow gaps their affinities came out 0.4 to 0.6 eV too large, while wide-gap BN's ionisation energy was 1.5 eV too small. Those tests were all without HSE06."}, "notes": ["The layer's other figures leave out spin–orbit coupling.", "The shortest contact between the crystal's layers is I–I.", "The layer was relaxed with about 14 Å of vacuum between its images, keeping its symmetry, and wasn't tested for distortions or unstable vibrations. Its cell is converged to about 0.3% by its stress, with any steps made between relaxations in fixed cells.", "The space group and the ground state are the bulk crystal's, as are the sizes of the errors in the later notes, though their warnings about the method hold for the layer too.", "The remaining notes are on the crystal's structure and ground state.", "With spin–orbit coupling a gap in r²SCAN+rVV10 is usually too narrow, so it needn't be nearer the real one than the gap without."], "caution": "Some of these results are doubtful; see the notes after them.", "structure": {"free_layer": {"layer_group_in_its_standard_setting": "p-3m1", "cell": {"a": 4.206, "b": 4.206, "gamma": 120.0}, "columns": ["element", "x", "y", "height_Å"], "atoms": [["Ca", 0.0, 0.0, -3.445], ["Ca", 0.0, 0.0, 3.445], ["Zn", 0.3333, 0.6667, -0.909], ["Zn", 0.6667, 0.3333, 0.909], ["As", 0.6667, 0.3333, -1.661], ["As", 0.3333, 0.6667, 1.661], ["I", 0.3333, 0.6667, -5.335], ["I", 0.6667, 0.3333, 5.335]], "relaxed_in": "r²SCAN+rVV10"}, "bulk_crystal": {"cell": {"a": 4.206, "c": 42.523}, "sites": [["Ca", "6c", 0, 0, 0.081], ["Zn", "6c", 0, 0, 0.3119], ["As", "6c", 0, 0, 0.3724], ["I", "6c", 0, 0, 0.2079]], "relaxed_in": "r²SCAN+rVV10", "starting_structure": "a calculated one from the Alexandria database"}}, "values": {"exfoliation_energy_meV_per_Å2": 13.1, "exfoliation_energy_meV_per_atom": 25, "exfoliation_energy_from_a_better_stacking_meV_per_Å2": 13.4, "layer_band_gap_eV": 1.06, "layer_gap_is_direct": true, "layer_valence_top_at": "Γ", "layer_conduction_bottom_at": "Γ", "layer_band_gap_hse06_eV": 1.51, "layer_band_gap_with_spin_orbit_eV": 0.94, "layer_ionisation_energy_eV": 5.57, "layer_electron_affinity_eV": 4.52, "layer_magnetic_order": "none", "layer_thickness_between_outermost_nuclei_Å": 10.67, "layer_strain_when_freed_percent": 0.0, "layer_spacing_in_the_crystal_Å": 14.17, "shortest_contact_between_layers_Å": 4.26}, "ground_state": {"method": "r²SCAN+rVV10", "program": "dft", "energy_above_hull_meV_per_atom": 20, "magnetic_order": "none"}, "notes_on_the_results": {"notes": ["By an estimate from runs of rigid layers, the crystal would gain 0.3 meV/Å² by sliding its layers to another stacking.", "Where the edges lie is less sure than the gap, since other valleys may come close.", "In HSE06, by the DFT code, at the same positions and without spin–orbit coupling, the layer's gap is 1.51 eV, direct or nearly so. The crystal's gap in HSE06 is 1.51 eV.", "In the DFT code's r²SCAN+rVV10, the layer's gap is 0.94 eV with spin–orbit coupling and 1.06 eV without.", "The remaining notes are on the crystal's structure and ground state.", "At its size, the gap in r²SCAN+rVV10 is typically 20 to 40% too narrow, by our tests, and can be under half the real one."]}, "run_times": {"this_property": ["r²SCAN+rVV10 single point, 6 runs (8 atoms): from 4 s (25 k-points, cell with vacuum) to 18 s (72 k-points) on 4 vCPUs, summing to 70 s.", "r²SCAN+rVV10 relaxation in a fixed cell, 2 runs (8 atoms, 36 k-points, cell with vacuum): 6 s (2 steps) and 7 s (5 steps) on 4 vCPUs (AMD EPYC).", "r²SCAN+rVV10 single point with band energies, 4 runs (8 atoms, 36 k-points, cell with vacuum): from 7 s (bands at 8 k-points) to 27 s (bands at 32 k-points) on 4 vCPUs, summing to 59 s.", "HSE06 single point with band energies, 2 runs (8 atoms): 30 s (100 k-points, bands at 2 k-points) and 52 s (98 k-points, bands at 1 k-point, cell with vacuum) on 16 vCPUs.", "r²SCAN+rVV10+SOC single point with band energies, 2 runs (8 atoms, 25 k-points, cell with vacuum): 6 s (with a search for the band edges over many further k-points) and 15 s (bands at 8 k-points) on 16 vCPUs.", "Together these used 37 vCPU-minutes."]}}